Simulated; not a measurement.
{"formula": "In3SeS3", "space_group": "I-43m", "property": "surface energy and work function", "of": {"face": "(1 1 0)", "termination": "half a plane of In2Se2S2, with In3SeS3 at 1.94 Å beneath it as cut"}, "method": {"name": "r²SCAN on a slab", "program": "dft", "known_error": "In our r²SCAN tests, work functions were 0.2 eV too low on average and up to 0.7 (37 faces of 16 crystals), and five elements' mean surface energies within 21% of measurement; compounds' are untested."}, "notes": ["The surface stress is rough: in our test on one face of a metal, it went from 0.8 to 1.9 N/m with the mesh and the thickness.", "The cut leaves half of one plane on each side, and a face that ends in a whole plane can have very different values.", "The cut breaks 9.5 In–S (2.73 to 2.74 Å) and 2.4 In–Se (2.68 Å) bonds per nm², for the two new faces together.", "The slab is bare and stoichiometric. A learned potential (PET-OMat) chose its cut and starting positions, from which r²SCAN relaxed it. A reconstruction may have been missed, and no other thickness was tried."], "caution": "Some of these results are doubtful; see the notes after them.", "values": {"surface_energy_J_per_m2": 0.26, "work_function_eV": 4.41, "tensile_surface_stress_averaged_over_directions_N_per_m": 0.4, "outer_atoms_move_out_from_slab_middle_A": {"In": -0.32, "Se": 0.32, "S": 0.25}}, "structure": {"cell": {"a": 10.923}, "sites": [["In", "24g", 0.1248, 0.1248, 0.3692], ["Se", "8c", 0.1239, 0.1239, 0.1239], ["S", "24g", 0.1255, 0.1255, 0.6147]], "relaxed_in": "r²SCAN", "starting_structure": "a calculated one from the Alexandria database", "slab": {"atoms": 56, "thickness_A": 15.4, "surface_cell": {"a": 9.46, "b": 9.46, "gamma": 109.5}}}, "ground_state": {"method": "r²SCAN", "program": "dft", "energy_above_hull_meV_per_atom": 71, "magnetic_order": "none"}, "notes_on_the_results": {"notes": ["Relaxing moves In atoms by up to 1.0 Å, so the values are of a face that has rearranged, and may no longer end as it was cut.", "The atoms of so soft a crystal can stay where the learned potential left them, with forces under the limit, so the outer atoms' moves are unsure.", "The remaining notes are on the crystal's structure and ground state.", "The ground state's Fermi level lies about 1.2 eV above a gap of about 0.7 eV, with 4 electrons between them for every 28 atoms."]}, "run_times": {"this_property": ["The learned potential PET-OMat, first guess at the structure, which DFT may not use (28 atoms): 13 s on 4 vCPUs (AMD EPYC).", "The learned potential PET-OMat, screening and relaxations of candidate slabs, 4 runs: from 79 s (at most 112 atoms, 1 face) to 3.5 min (at most 191 atoms, 2 faces) on 16 vCPUs, summing to 10 min.", "r²SCAN relaxation in a fixed cell, 5 runs (cell with vacuum): from 51 s (56 atoms, 16 k-points, 7 steps) to 4.0 min (84 atoms, 12 k-points, 9 steps) on 16 vCPUs (AMD EPYC), summing to 11 min.", "r²SCAN single point, 8 runs: from 32 s (56 atoms, 25 k-points, cell with vacuum) to 7.3 min (84 atoms, 24 k-points, cell with vacuum) on 16 vCPUs, summing to 20 min.", "r²SCAN single point with band energies, 2 runs (56 atoms, 25 k-points, bands at 8 k-points, cell with vacuum): 53 to 71 s each on 16 vCPUs (AMD EPYC).", "Together these used 12 vCPU-hours.", "These runs were for 5 cuts of its faces together."]}}